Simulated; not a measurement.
{"formula": "CsMo4O4(P3O10)(P2O7)2", "space_group": "P-1", "property": "altermagnetism and spin splitting", "method": {"name": "r²SCAN+U (U = 2.7 eV on Mo)", "program": "dft", "known_error": "Its classing of a given order agreed with a second analysis for all 137 antiferromagnets in our tests, so it is as sure as the calculated order and structure."}, "notes": ["These values belong to the calculated collinear order, which may well not be the real one, and another order would have others.", "The remaining notes are on the crystal's structure and ground state.", "The gap in r²SCAN+U may be too narrow, but a U on Mo or W can also open a gap in a crystal that is really a metal.", "r²SCAN+U can choose the wrong magnetic order, or give one to a crystal that really has none.", "A U can give moments to a compound with one d electron that really has none, as it does the metal SrVO₃, and VO₂, whose ions really pair."], "caution": "The crystal's structure or ground state is in some doubt; see the notes after the results.", "structure": {"cell": {"a": 9.525, "b": 10.787, "c": 12.585, "alpha": 94.43, "beta": 102.72, "gamma": 103.69}, "sites": [["Cs", "2i", 0.019, 0.217, 0.2665], ["Mo", "2i", 0.2546, 0.4837, 0.6193], ["Mo", "2i", 0.2703, 0.4825, 0.1021], ["Mo", "2i", 0.2716, 0.0201, 0.5922], ["Mo", "2i", 0.2734, 0.0086, 0.0949], ["P", "2i", 0.0421, 0.5868, 0.2532], ["P", "2i", 0.0575, 0.689, 0.0444], ["P", "2i", 0.0884, 0.699, 0.4746], ["P", "2i", 0.3735, 0.0557, 0.8588], ["P", "2i", 0.3874, 0.0695, 0.3614], ["P", "2i", 0.4237, 0.2849, 0.757], ["P", "2i", 0.4545, 0.2842, 0.2364], ["O", "2i", 0.0035, 0.6683, 0.1558], ["O", "2i", 0.0794, 0.3315, 0.5389], ["O", "2i", 0.0838, 0.3316, 0.0465], ["O", "2i", 0.0966, 0.4936, 0.7244], ["O", "2i", 0.1173, 0.0658, 0.5958], ["O", "2i", 0.1197, 0.6993, 0.3541], ["O", "2i", 0.1338, 0.0778, 0.0946], ["O", "2i", 0.145, 0.5925, 0.0255], ["O", "2i", 0.1497, 0.8248, 0.0552], ["O", "2i", 0.1504, 0.5147, 0.2308], ["O", "2i", 0.1612, 0.8311, 0.5362], ["O", "2i", 0.1529, 0.5964, 0.526], ["O", "2i", 0.2729, 0.0108, 0.934], ["O", "2i", 0.285, 0.0567, 0.4389], ["O", "2i", 0.3038, 0.9711, 0.7471], ["O", "2i", 0.3081, 0.9805, 0.2538], ["O", "2i", 0.3225, 0.3735, 0.7342], ["O", "2i", 0.3533, 0.3735, 0.212], ["O", "2i", 0.3515, 0.4548, 0.0027], ["O", "2i", 0.358, 0.1985, 0.8415], ["O", "2i", 0.3664, 0.4569, 0.5416], ["O", "2i", 0.3824, 0.6448, 0.721], ["O", "2i", 0.3993, 0.2151, 0.3337], ["O", "2i", 0.418, 0.1932, 0.6563], ["O", "2i", 0.416, 0.6453, 0.1878], ["O", "2i", 0.4345, 0.1808, 0.1413], ["O", "2i", 0.4599, 0.9441, 0.5908], ["O", "2i", 0.4645, 0.9356, 0.0976]], "relaxed_in": "r²SCAN+U (U = 2.7 eV on Mo)", "starting_structure": "a calculated one from the Materials Project"}, "values": {"is_altermagnet": false, "largest_spin_moment_within_a_sphere_μB": 0.44}, "ground_state": {"method": "r²SCAN+U", "program": "dft", "energy_above_hull_meV_per_atom": 0, "magnetic_order": "antiferromagnetic", "kind_of_order_is_decided_in_this_method": false}, "notes_on_the_results": {"notes": ["In the calculated order, spins are opposed in all of the Mo1–Mo2 pairs at 4.99 Å and in none of the Mo1–Mo3 pairs at 5.03 Å. An element's sites are numbered as they come in the structure. The real crystal's pattern can be another.", "It isn't an altermagnet, since an inversion takes one spin's atoms to the other's, which makes the two spins' bands the same at every k-point. None of the orders that were searched is one.", "The remaining notes are on the crystal's structure and ground state.", "The magnetic order is undecided, since the lowest states are too close to rank with confidence.", "The gap depends on the order: in r²SCAN+U and on the same k-points, another state, with a net moment of 1.0 μB per formula unit, has a gap that is 0.06 eV narrower."]}}